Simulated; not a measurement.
{"formula": "Y3IrB7", "space_group": "Cmcm", "property": "orbital make-up of the electronic states", "method": {"name": "r²SCAN, with Löwdin's projections of the states", "program": "our DFT code", "known_error": "In our tests on 61 crystals, our DFT code and VASP agreed within 0.05 eV on a centre and 1 point on a share nine times in ten, but another choice of orbitals often changes a share by 10 to 60% of itself, and typically moves a centre by 0.1 eV, or by 0.3 for an early metal's d and 0.7 for a metal's p."}, "notes": ["Our DFT code projects the states on free atoms' orbitals, made orthogonal by Löwdin's method, and our own script averages over energy, so counts and shares are approximate.", "A shell's centre is the mean energy of the middle 80% of its filled states, over all its element's atoms, and its marks are the means around their 10% and 90% points. Its count includes its share of the bonds, so a formally empty shell has one too.", "Energies are from the Fermi level, and states are counted down to −12 eV, or −17 for Y 4d and B 2p. A shell may have gaps between its marks, so its centre is a mean and needn't be a level. Weight in a distant band can pull a mark far out, and the centre too.", "Densities of states are of both spins, and are converged to about 5%, except beside narrow peaks and in dips. Those at the Fermi level are averaged over about 0.1 eV, so beside a steep edge they take in its tail.", "The rest of the states lies in shells that aren't named, such as most elements' outer s, or in no orbital, as between the atoms. Most metals' empty p shells aren't projected on, so their neighbours' counts and shares take in part of that weight.", "The d shell of Y is wide enough to take in part of the neighbours' states, so its weight in the filled states and at the Fermi level can be too high.", "These states are calculated without spin–orbit coupling, which would split Ir 5d."], "structure": {"cell": {"a": 3.492, "b": 15.758, "c": 9.381}, "sites": [["Y", "4c", 0, 0.2473, 0.25], ["Y", "8f", 0, 0.1068, 0.5599], ["Ir", "4c", 0, 0.0534, 0.25], ["B", "4c", 0, 0.4562, 0.25], ["B", "8f", 0, 0.2729, 0.534], ["B", "8f", 0, 0.3676, 0.6518], ["B", "8f", 0, 0.4794, 0.5969]], "relaxed_in": "r²SCAN", "starting_structure": "a calculated one from the Alexandria database"}, "values": {"filled_shells": {"Y 4d": {"electrons_per_atom": 2.1, "centre_eV": -3.46, "lower_mark_eV": -9.0, "upper_mark_eV": -0.4}, "Ir 5d": {"electrons_per_atom": 7.5, "centre_eV": -4.8, "lower_mark_eV": -8.2, "upper_mark_eV": -2.3}, "B 2p": {"electrons_per_atom": 2.4, "centre_eV": -4.56, "lower_mark_eV": -9.2, "upper_mark_eV": -1.8}}, "states_at_the_fermi_level_per_eV_per_atom": 0.21, "mean_states_per_eV_per_atom_in_ranges_from_the_fermi_level": {"−1.5 to 0 eV": 0.18, "−0.3 to 0 eV": 0.19, "0 to 0.3 eV": 0.26, "0 to 1.5 eV": 0.29}, "shares_at_the_fermi_level_percent": {"Y 4d": 55, "B 2p": 23, "Ir 5d": 15, "the rest": 6}, "states_at_the_fermi_level_per_eV_per_atom_of_its_element": {"Y 4d": 0.43, "Ir 5d": 0.36, "B 2p": 0.077}}, "ground_state": {"method": "r²SCAN", "program": "our DFT code", "energy_above_hull_meV_per_atom": 53, "magnetic_order": "none"}, "notes_on_the_results": {"notes": ["Within 1.5 eV of the Fermi level the density of states, per eV and atom and averaged over about 0.1 eV, is highest (0.37) at +0.35 eV. Within 1.5 eV of the Fermi level it is lowest (0.069) at −1.35 eV."]}, "run_times": {"this_property": ["Our DFT code, r²SCAN single point with density of states (22 atoms, 400 k-points, 2,527-point k-mesh for the density of states): 68 s on 16 vCPUs (AMD EPYC)."]}}